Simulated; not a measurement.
{"formula": "C18H42B20", "space_group": "P-1", "property": "relaxed structure and formation energy", "method": {"name": "r²SCAN+rVV10", "program": "dft", "known_error": "On molecular and organic crystals with hydrogen in our tests, none with a Hubbard U, it put 14 formation energies 0.1 eV per atom below their measured enthalpies, and made volumes 5% too small, on average. Its competing phases and elements may have used any of our builds. Put on one zero, their energies agreed within 0.13 meV per atom in nine of ten, but about one magnetic run in fifty ended in another state."}, "notes": ["The hull is built from a list of measured and predicted phases of these elements, in the same method. Most of those were relaxed by a learned potential and then loosely by DFT, which in a few left the potential's cell as it was.", "The formation energy leaves out zero-point energy, which matters with so much hydrogen.", "The cohesive energy is relative to free atoms, and not to free molecules.", "An organic compound can lie far above the hull and still keep, since its bonds change only over high barriers.", "The groups are judged by their atoms' distances, and leave out bonds to metals.", "A label such as C1 counts that element's sites, in the structure's order.", "Our list of phases has no other structure of this formula, so none was compared.", "In a crystal of molecules, the gap in r²SCAN+rVV10 was typically 35 to 45% narrower than by G₀W₀ in our tests."], "values": {"formation_energy_eV_per_atom": -0.085, "energy_above_hull_meV_per_atom": 125, "cohesive_energy_eV_per_atom": 4.62, "band_gap_eV": 4.86, "gap_is_direct": true, "least_direct_gap_eV": 4.86, "density_g_per_cm3": 1.11, "volume_Å3_per_atom": 8.86, "magnetic_order": "none", "covalent_groups_of_non_metals_per_formula_unit": {"C18H42B20": 1}, "dimensions_of_bonding": 0, "is_polar": false, "nearest_neighbours_Å": {"C–H": 1.09, "H–B": 1.18, "C–C": 1.21}, "neighbours": {"C1 and C2": "1 C at 1.43 to 1.53 Å and 5 B at 1.71 to 1.72 Å", "C3 and C4": "2 C (1 at 1.21 and 1 at 1.43 to 1.45 Å) (175 to 177° apart)", "C5, C6, C8 and C9": "2 H at 1.09 to 1.10 Å (105 to 107° apart) and 2 C at 1.45 to 1.53 Å (C–C–C 110 to 115°)", "C7": "3 H at 1.09 Å and 1 C at 1.52 Å", "H1, H2, H4, H6, H7, H9, H11, H14, H16 and H17": "1 B at 1.18 Å", "H3, H5, H8, H10, H12, H13, H15, H18, H19, H20 and H21": "1 C at 1.09 to 1.10 Å", "B1, B2, B3, B4, B5, B6, B7, B8, B9 and B10": "1 H at 1.18 Å, 1 C at 1.71 to 1.72 Å and 4 B at 1.76 to 1.78 Å"}, "lowest_mixture_of_other_formulas": [{"formula": "CH4", "space_group": "I-43m", "share_of_atoms": 0.656, "formation_energy_eV_per_atom": -0.258, "structure_is_from": "the Materials Project"}, {"formula": "B4C", "space_group": "Cm", "share_of_atoms": 0.312, "formation_energy_eV_per_atom": -0.13, "structure_is_from": "the Materials Project"}, {"formula": "C", "share_of_atoms": 0.031}], "energy_above_that_mixture_meV_per_atom": 125}, "structure": {"cell": {"a": 7.067, "b": 9.966, "c": 10.715, "alpha": 80.83, "beta": 73.56, "gamma": 80.27}, "sites": [["C", "2i", 0.0097, 0.0355, 0.0557], ["C", "2i", 0.0542, 0.1809, 0.2822], ["C", "2i", 0.0809, 0.2472, 0.3835], ["C", "2i", 0.1169, 0.3042, 0.4637], ["C", "2i", 0.1659, 0.3779, 0.554], ["C", "2i", 0.3497, 0.3111, 0.6009], ["C", "2i", 0.3715, 0.548, 0.1919], ["C", "2i", 0.4015, 0.4061, 0.6807], ["C", "2i", 0.4175, 0.6499, 0.2678], ["H", "2i", 0.0267, 0.818, 0.2121], ["H", "2i", 0.0381, 0.3992, 0.1262], ["H", "2i", 0.0377, 0.3925, 0.639], ["H", "2i", 0.1579, 0.9895, 0.5658], ["H", "2i", 0.1912, 0.4814, 0.5055], ["H", "2i", 0.2192, 0.7497, 0.9908], ["H", "2i", 0.2207, 0.207, 0.9047], ["H", "2i", 0.2394, 0.5861, 0.1567], ["H", "2i", 0.2817, 0.9667, 0.3304], ["H", "2i", 0.2728, 0.43, 0.7633], ["H", "2i", 0.3078, 0.7226, 0.6929], ["H", "2i", 0.2892, 0.6755, 0.35], ["H", "2i", 0.3213, 0.2125, 0.659], ["H", "2i", 0.3383, 0.9896, 0.8017], ["H", "2i", 0.3464, 0.4503, 0.2526], ["H", "2i", 0.3675, 0.9378, 0.032], ["H", "2i", 0.4008, 0.2078, 0.1406], ["H", "2i", 0.4269, 0.5044, 0.62], ["H", "2i", 0.4433, 0.7466, 0.2048], ["H", "2i", 0.475, 0.2894, 0.5162], ["H", "2i", 0.496, 0.5272, 0.1065], ["B", "2i", 0.0288, 0.9377, 0.2004], ["B", "2i", 0.0341, 0.2795, 0.1379], ["B", "2i", 0.0831, 0.9541, 0.6769], ["B", "2i", 0.1169, 0.8032, 0.9222], ["B", "2i", 0.1459, 0.1708, 0.0157], ["B", "2i", 0.173, 0.7937, 0.753], ["B", "2i", 0.1804, 0.0196, 0.2608], ["B", "2i", 0.189, 0.9473, 0.8084], ["B", "2i", 0.2351, 0.0103, 0.0917], ["B", "2i", 0.2528, 0.164, 0.1462]], "relaxed_in": "r²SCAN+rVV10", "before_relaxation": {"source": "a measured one from the Crystallography Open Database", "space_group": "P-1", "cell": {"a": 7.246, "b": 10.107, "c": 10.794, "alpha": 82.85, "beta": 73.17, "gamma": 81.91}, "sites": [["C", "2i", 0.0113, 0.0357, 0.0559], ["C", "2i", 0.061, 0.1804, 0.281], ["C", "2i", 0.0883, 0.2484, 0.3841], ["C", "2i", 0.12, 0.3046, 0.4642], ["C", "2i", 0.1649, 0.377, 0.5593], ["C", "2i", 0.3464, 0.3154, 0.5991], ["C", "2i", 0.3822, 0.5592, 0.1825], ["C", "2i", 0.3955, 0.403, 0.6868], ["C", "2i", 0.4267, 0.6514, 0.2679], ["H", "2i", 0.0236, 0.83, 0.2144], ["H", "2i", 0.0476, 0.3874, 0.1239], ["H", "2i", 0.0529, 0.3798, 0.6379], ["H", "2i", 0.1513, 0.9902, 0.5771], ["H", "2i", 0.1822, 0.4706, 0.5225], ["H", "2i", 0.2038, 0.7511, 0.9777], ["H", "2i", 0.2224, 0.2072, 0.9159], ["H", "2i", 0.2652, 0.5977, 0.1571], ["H", "2i", 0.2753, 0.968, 0.316], ["H", "2i", 0.2828, 0.4149, 0.7641], ["H", "2i", 0.2913, 0.7314, 0.6958], ["H", "2i", 0.3136, 0.6644, 0.3447], ["H", "2i", 0.3249, 0.2255, 0.6452], ["H", "2i", 0.3258, 0.9844, 0.7936], ["H", "2i", 0.3609, 0.4712, 0.2306], ["H", "2i", 0.3619, 0.9471, 0.0348], ["H", "2i", 0.3976, 0.2011, 0.131], ["H", "2i", 0.4162, 0.4926, 0.6397], ["H", "2i", 0.4476, 0.7401, 0.2189], ["H", "2i", 0.457, 0.3044, 0.5204], ["H", "2i", 0.4916, 0.5488, 0.1045], ["B", "2i", 0.0286, 0.9412, 0.1972], ["B", "2i", 0.0429, 0.2761, 0.1409], ["B", "2i", 0.0772, 0.9517, 0.6787], ["B", "2i", 0.1084, 0.8064, 0.9186], ["B", "2i", 0.1483, 0.1684, 0.0174], ["B", "2i", 0.1616, 0.7957, 0.7504], ["B", "2i", 0.18, 0.0231, 0.2568], ["B", "2i", 0.1821, 0.947, 0.8076], ["B", "2i", 0.2325, 0.0118, 0.089], ["B", "2i", 0.2539, 0.1638, 0.1453]]}}, "measured": ["Measured at 173 K: a = 7.246 Å, b = 10.107 Å, c = 10.794 Å, α = 82.85°, β = 73.17° and γ = 81.91° (Inorganic Chemistry, 2001; COD 4320727). The relaxed volume is 5.1% smaller. In the measured cell, the relaxed fractional coordinates put every atom but H within 0.16 Å of its measured place, and every H within 0.31 Å. A measured place of H is often rough, above all where it was found with X-rays, which hardly see H and put it too near the atom that it is bonded to."], "notes_on_the_results": {"notes": ["DFT reaches this structure both by itself and after a learned potential has taken the relaxation's first steps. No distortion of lower symmetry was looked for, except any that an order of spins or orbitals brings, so the crystal may be unstable against one.", "Its volume ends 5% smaller than in the measured structure from which it began. The calculation leaves out thermal and zero-point expansion.", "The strongest bonds, judged by their lengths, form separate C₁₈H₄₂B₂₀ groups, and the shortest contact between those is H–H at 2.23 Å. Between atoms other than H it is C–C at 3.39 Å.", "The formation energy is relative to graphite, H₂ molecules and α-rhombohedral B.", "No moments survive from a start with parallel spins.", "The band gap is direct, at the zone-boundary point k = (0, 0.5, 0.5). The valence bands are as high at the zone-boundary point k = (0.5, 0.5, 0.5), to within 0.01 eV. Here k is in the reciprocal axes of the conventional cell."]}, "run_times": {"relaxation_and_ground_state": ["The learned potential PET-MAD, first guess at the structure, which DFT may not use (80 atoms): 74 s on 4 vCPUs (AMD EPYC).", "r²SCAN+rVV10 single point, 2 runs (80 atoms, spin-polarised): 15 s (18 k-points) and 16 s (12 k-points) on 16 vCPUs (AMD EPYC).", "r²SCAN+rVV10 relaxation, 4 runs (80 atoms): from 7 s (18 k-points, 2 steps) to 24 s (60 k-points, 2 steps) on 16 vCPUs, summing to 69 s.", "r²SCAN+rVV10 single point with band energies, 2 runs (80 atoms, 18 k-points): 20 s (bands at 44 k-points) and 32 s (bands at 95 k-points) on 16 vCPUs (AMD EPYC).", "Together these used 45 vCPU-minutes."]}}